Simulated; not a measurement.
{"formula": "Li2CeN2", "space_group": "P-3m1", "property": "band gap under pressure", "method": {"name": "r²SCAN, from cells of slightly less and more volume with the shape and atoms relaxed, at 0 K", "program": "dft", "known_error": "In our tests of r²SCAN on nine mostly stiff crystals without moments, the gap's dE/d ln V was on average 1.0 eV from the measured one and its dE/dP 7 meV per GPa, though a soft crystal's error per GPa can be many times that."}, "notes": ["The remaining notes are on the crystal's structure and ground state.", "The gap in r²SCAN is typically 20 to 30% too narrow, by our tests."], "caution": "Some of these results are doubtful; see the notes after them.", "structure": {"cell": {"a": 3.575, "c": 5.44}, "sites": [["Li", "2d", "1/3", "2/3", 0.396], ["Ce", "1a", 0, 0, 0], ["N", "2d", "1/3", "2/3", 0.7726]], "relaxed_in": "r²SCAN", "starting_structure": "a calculated one from the Materials Project"}, "values": {"gap_slope_with_pressure_meV_per_GPa": 4.9, "gap_slope_with_log_volume_eV": -0.58, "least_direct_gap_slope_with_log_volume_eV": -0.4, "hydrostatic_bulk_modulus_GPa": 117}, "ground_state": {"method": "r²SCAN", "program": "dft", "energy_above_hull_meV_per_atom": 0, "band_gap_eV": 1.44, "magnetic_order": "none"}, "notes_on_the_results": {"notes": ["With 2% less and more volume (steps of 0.02 in ln V), and the shape and atoms relaxed, the pressure changes by +2.44 and −2.24 GPa, which is a bulk modulus of 117 GPa. Each 1% of volume changes a by 0.28% and c by 0.45%.", "The r²SCAN gap changes by +11 meV when squeezed and by −12 meV when stretched, so dE/d ln V is −0.58 eV and dE/dP is 4.9 meV per GPa.", "The least direct gap changes by +8 meV when squeezed and by −8 meV when stretched, so its dE/d ln V is −0.40 eV and its dE/dP is 3.4 meV per GPa.", "A slope of under 1 eV in the volume is within the method's error, so even its sign is unsure."]}, "run_times": {"this_property": ["r²SCAN relaxation in a fixed cell, 5 runs (5 atoms, 756 k-points): from 13 s (1 step) to 23 s (4 steps) on 4 vCPUs (AMD EPYC), summing to 90 s.", "r²SCAN single point with band energies, 3 runs (5 atoms, 240 k-points, bands at 62 k-points): 5 to 6 s each on 4 vCPUs (AMD EPYC), summing to 17 s.", "Together these used 7.1 vCPU-minutes."]}}